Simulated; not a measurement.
{"formula": "BaCu3S3", "space_group": "Pm-3n", "property": "relaxed structure and formation energy", "method": {"name": "r²SCAN", "program": "dft", "known_error": "On compounds other than oxides and halides in our tests, it missed measured formation enthalpies by 0.06 eV per atom and volumes by 1.6% on average. Its competing phases and elements may have used any of our builds. Put on one zero, their energies agreed within 0.13 meV per atom in nine of ten, but about one magnetic run in fifty ended in another state."}, "notes": ["A learned potential took the relaxation's first steps, and DFT finished it. No distortion of lower symmetry was looked for, except any that an order of spins or orbitals brings, so the crystal may be unstable against one.", "The hull is built from a list of measured and predicted phases of these elements, in the same method. Most of those were relaxed by a learned potential and then loosely by DFT, which in a few left the potential's cell as it was.", "In our tests the cohesive energies of 22 transition metals missed by 0.4 eV per atom on average, and a compound carries its elements' errors in proportion.", "The states at the Fermi level are averaged over about 0.1 eV.", "The formation energy is relative to bcc Ba, fcc Cu and orthorhombic S₈.", "Our list of phases has no other structure of this formula, so none was compared."], "structure": {"cell": {"a": 6.466}, "sites": [["Ba", "2a", 0, 0, 0], ["Cu", "6c", 0.25, 0, 0.5], ["S", "6d", 0.25, 0.5, 0]], "relaxed_in": "r²SCAN", "before_relaxation": {"source": "a calculated one from the Alexandria database", "space_group": "Pm-3n", "cell": {"a": 6.517}, "sites": [["Ba", "2a", 0, 0, 0], ["Cu", "6c", 0.25, 0, 0.5], ["S", "6d", 0.25, 0.5, 0]]}}, "values": {"formation_energy_eV_per_atom": -0.911, "energy_above_hull_meV_per_atom": 0, "cohesive_energy_eV_per_atom": 4.14, "band_gap_eV": 0.0, "states_at_fermi_level_per_eV_per_atom": 0.29, "unenhanced_sommerfeld_coefficient_mJ_per_K2_per_mol_of_atoms": 0.69, "density_g_per_cm3": 5.21, "volume_Å3_per_atom": 19.31, "magnetic_order": "none", "dimensions_of_bonding": 3, "is_polar": false, "nearest_neighbours_Å": {"Cu–S": 2.29, "Ba–Cu": 3.61}, "neighbours": {"Ba": "12 Cu at 3.61 Å and 12 S at 3.61 Å [BaS₁₂ icosahedron]", "Cu": "4 S at 2.29 Å, 2 Cu at 3.23 Å and 4 Ba at 3.61 Å [CuS₄ tetrahedron, angles 90 to 120°]", "S": "4 Cu at 2.29 Å and 4 Ba at 3.61 Å"}, "lowest_mixture_of_other_formulas": [{"formula": "BaCu4S4", "space_group": "I4/m", "share_of_atoms": 0.643, "formation_energy_eV_per_atom": -0.76, "structure_is_from": "Alexandria"}, {"formula": "BaCu2S2", "space_group": "P2_1/c", "share_of_atoms": 0.357, "formation_energy_eV_per_atom": -1.13, "structure_is_from": "our own calculations"}], "energy_above_that_mixture_meV_per_atom": -19}, "notes_on_the_results": {"notes": ["Through its 12 S, Ba shares faces with 8 Ba and 12 Cu, edges with 6 Ba, and corners with 12 Cu. Through its 4 S, Cu shares faces with 4 Ba, edges with 2 Cu, and corners with 4 Ba and 8 Cu (Cu–S–Cu 120°).", "The BaCu₂S₂ in the mixture lies 10 meV per atom below a measured form, which is in space group Pnma (COD 1521193).", "The relaxed crystal is itself among the listed phases, one from Alexandria.", "No lower state came from starting with parallel spins.", "Its electrons could fill whole bands, but these overlap the next by at least 1.70 eV."]}, "run_times": {"relaxation_and_ground_state": ["The learned potential PET-MAD, first guess at the structure, which DFT may not use (14 atoms): 13 s on 4 vCPUs (AMD EPYC).", "r²SCAN single point, 5 runs (14 atoms): from 9 s (128 k-points, light settings) to 20 s (500 k-points) on 4 vCPUs (AMD EPYC), summing to 72 s.", "r²SCAN relaxation (14 atoms, 128 k-points, 4 steps): 16 s on 4 vCPUs (AMD EPYC).", "r²SCAN single point with band energies, 2 runs (14 atoms, 256 k-points, bands at 48 k-points): 9 to 13 s each on 16 vCPUs (AMD EPYC).", "Together these used 13 vCPU-minutes."]}}